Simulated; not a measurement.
{"formula": "Hf2PdPt5", "space_group": "Pbam", "property": "orbital make-up of the electronic states", "method": {"name": "r²SCAN, with Löwdin's projections of the states", "program": "our DFT code", "known_error": "In our tests on 61 crystals, our DFT code and VASP agreed within 0.05 eV on a centre and 1 point on a share nine times in ten, but another choice of orbitals often changes a share by 10 to 60% of itself, and typically moves a centre by 0.1 eV, or by 0.3 for an early metal's d and 0.7 for a metal's p."}, "notes": ["Our DFT code projects the states on free atoms' orbitals, made orthogonal by Löwdin's method, and our own script averages over energy, so counts and shares are approximate.", "A shell's centre is the mean energy of the middle 80% of its filled states, over all its element's atoms, and its marks are the means around their 10% and 90% points. Its count includes its share of the bonds, so a formally empty shell has one too.", "Energies are from the Fermi level, and states are counted down to −12 eV, or −17 for Hf 5d. A shell may have gaps between its marks, so its centre is a mean and needn't be a level. Weight in a distant band can pull a mark far out, and the centre too.", "Densities of states are of both spins, and are converged to about 5%, except beside narrow peaks and in dips. Those at the Fermi level are averaged over about 0.1 eV, so beside a steep edge they take in its tail.", "These states are calculated without spin–orbit coupling, which would split Hf 5d and Pt 5d."], "caution": "Some of these results are doubtful; see the notes after them.", "values": {"filled_shells": {"Hf 5d": {"electrons_per_atom": 2.8, "centre_eV": -4.67, "lower_mark_eV": -7.1, "upper_mark_eV": -2.0}, "Pd 4d": {"electrons_per_atom": 9.2, "centre_eV": -4.18, "lower_mark_eV": -6.4, "upper_mark_eV": -2.2}, "Pt 5d": {"electrons_per_atom": 9.0, "centre_eV": -4.47, "lower_mark_eV": -6.7, "upper_mark_eV": -2.1}}, "states_at_the_fermi_level_per_eV_per_atom": 0.059, "mean_states_per_eV_per_atom_in_ranges_from_the_fermi_level": {"−1.5 to 0 eV": 0.27, "−0.3 to 0 eV": 0.044, "0 to 0.3 eV": 0.11, "0 to 1.5 eV": 0.98}, "shares_at_the_fermi_level_percent": {"Pt 5d": 22, "Hf 5d": 14, "Pd 4d": 4, "the rest": 59}, "states_at_the_fermi_level_per_eV_per_atom_of_its_element": {"Hf 5d": 0.033, "Pd 4d": 0.021, "Pt 5d": 0.021}}, "structure": {"cell": {"a": 5.654, "b": 11.314, "c": 4.009}, "sites": [["Hf", "4g", 0.2489, 0.3749, 0], ["Pd", "2b", 0, 0, 0.5], ["Pt", "2d", 0, 0.5, 0.5], ["Pt", "4g", 0.2489, 0.1243, 0], ["Pt", "4h", 0.0008, 0.7499, 0.5]], "relaxed_in": "r²SCAN", "starting_structure": "a calculated one from the Alexandria database"}, "ground_state": {"method": "r²SCAN", "program": "our DFT code", "energy_above_hull_meV_per_atom": 2, "magnetic_order": "none"}, "notes_on_the_results": {"notes": ["Within 1.5 eV of the Fermi level the density of states, per eV and atom and averaged over about 0.1 eV, is highest (1.55) at +1.30 eV. Within 1.5 eV of the Fermi level it is lowest (0.032) at −0.45 eV.", "The rest of the states lies in shells that aren't named, such as most elements' outer s, or in no orbital, as between the atoms. At the Fermi level it is so large that the named shells are a poor description. Most metals' empty p shells aren't projected on, so their neighbours' counts and shares take in part of that weight."]}, "run_times": {"this_property": ["Our DFT code, r²SCAN single point with density of states (16 atoms, 252 k-points, 1,152-point k-mesh for the density of states): 1.9 min on 16 vCPUs (Intel Xeon)."]}}